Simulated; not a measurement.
{"material": "amorphous Al₇₀Si₃₀ oxynitride with 39% N", "family": "silicate glasses and oxynitrides", "design": {"base": "Al", "second": "Si", "second_percent": 30, "third": null, "third_percent": 0, "fourth": null, "fourth_percent": 0, "nitrogen": 39}, "nominal_atomic_percent": {"Al": 29.4, "N": 22.62, "O": 35.38, "Si": 12.6}, "method": "One cell of this glass, which learned potentials quenched from the melt and DFT then relaxed. One cell's values scatter about the glass's. Springs kept the hot anions from pairing. So fast a quench leaves more disorder than a real glass has, and the composition may really crystallise or unmix. VASP then calculated the cells in r²SCAN+rVV10 at one k-point, without spin. A cell counts as relaxed if no force is over 0.15 eV/Å. A learned potential proposes how the ions follow a strain or a field, and directions in which it slides are pinned. That can leave one cell's modulus a fifth too high. The moduli are Voigt's averages, an upper bound. Neighbours are counted within 1.32 times the cation's usual distance to its three nearest anions, and their means are over the cations. The mean bond length averages each kind of bond's median. The formation energy is from the elements' crystals and molecules, whose runs had their own cutoff and k-meshes, with no correction. The electrons' responses are plain r²SCAN's. The spectrum is of independent electrons on a finer mesh, with the empty bands raised by HSE06's shift. Tauc's line is fitted where α is 30,000 to 200,000 per cm, and no gap is given where it ends well below the cells' lowest transitions. The index is at 633 nm, from ε∞ in a finite field, with that spectrum's dispersion.", "check_against_measurements": {"summary": "Against measurements on dense films and bulk glasses of oxides and oxynitrides, this method's mean error, and its root-mean-square error in a change, were: density 1% low and 5% (45 cases); Young's modulus 18% low and 21% (29 cases); index 1% high and 3% (34 cases); dielectric constant κ 3% low and 37% (76 cases); Tauc gap 13% low and 23% (31 cases, and 1 with no value). Over amorphous materials of all sorts, they were 1% high and 2% for 50 bond lengths, and 1% high and 13% for 53 coordination numbers. No formation energy or thermal conductivity was compared.", "properties": {"density": {"bar": "met", "least_change_taken_as_resolved": "12%"}, "Young's modulus": {"bar": "missed, with an error in a change of 21% (23% among films), against a bar of 11% and 64% for predicting no change", "least_change_taken_as_resolved": "26%"}, "refractive index": {"bar": "missed, with an error in a change of 4.1% among films, against a bar of 3.5% and 19% for predicting no change", "least_change_taken_as_resolved": "7%"}, "dielectric constant κ": {"bar": "missed, with an error in a change of 37% (45% among films), against a bar of 15% and 90% for predicting no change", "least_change_taken_as_resolved": "57%"}, "Tauc gap": {"bar": "missed, with an error in a change of 23%, against a bar of 9% and 39% for predicting no change", "least_change_taken_as_resolved": "26%"}, "mean bond length": {"bar": "missed, with an error in a change of 2.7% among films, against a bar of 2% and 22% for predicting no change", "least_change_taken_as_resolved": "4%"}, "mean coordination number": {"bar": "missed, with an error in a change of 13% (15% among films), against a bar of 10% and 69% for predicting no change", "least_change_taken_as_resolved": "17%"}}}, "atoms_in_the_cell": {"Al": 29, "N": 23, "O": 35, "Si": 13}, "density_g_per_cm3": 3.127, "youngs_modulus_gpa": 212.871, "mean_coordination": 4.405, "mean_bond_length_angstrom": 1.818, "formation_energy_ev_per_atom": -2.36, "bulk_modulus_gpa": 154.397, "shear_modulus_gpa": 83.793, "failures": [], "structure_from_the_learned_potential": {"cubic_cell_side_angstrom": 10.267, "positions_angstrom": {"Al": [[8.523, 7.82, 0.791], [7.893, 4.553, 7.28], [0.935, 7.255, 6.22], [8.504, 8.212, 5.84], [4.072, 0.471, 10.042], [9.03, 5.759, 4.875], [3.383, 4.566, 2.293], [5.722, 2.346, 8.466], [0.019, 8.084, 8.648], [10.164, 2.939, 5.993], [2.839, 9.132, 2.451], [4.953, 5.304, 7.658], [2.532, 1.992, 4.393], [3.048, 6.187, 9.669], [8.861, 5.074, 1.819], [2.795, 3.236, 9.168], [1.154, 6.856, 1.279], [2.877, 1.024, 7.596], [7.205, 0.383, 4.305], [2.162, 6.65, 4.093], [2.647, 1.568, 1.709], [8.117, 3.352, 9.693], [5.187, 2.905, 5.58], [0.068, 1.319, 8.591], [9.862, 0.286, 0.782], [7.718, 1.239, 6.833], [3.135, 9.547, 5.316], [5.857, 4.956, 10.213], [7.445, 3.287, 3.995]], "N": [[0.787, 2.331, 4.588], [1.405, 7.908, 2.854], [6.673, 5.44, 8.474], [10.242, 9.993, 4.317], [6.36, 2.852, 10.091], [6.752, 7.783, 1.138], [2.565, 7.772, 5.547], [6.338, 8.148, 8.293], [9.323, 9.182, 1.786], [10.14, 8.685, 6.715], [4.993, 6.238, 6.046], [0.552, 1.38, 2.032], [2.609, 10.124, 0.925], [9.621, 1.248, 6.83], [4.553, 9.142, 6.416], [8.196, 6.479, 6.519], [0.311, 9.925, 9.417], [7.414, 9.692, 5.989], [4.006, 1.841, 8.788], [3.549, 5.548, 3.78], [8.729, 7.478, 9.267], [9.507, 2.087, 10.109], [1.644, 7.655, 9.945]], "O": [[8.627, 3.929, 5.688], [1.717, 4.74, 9.142], [6.557, 2.502, 2.642], [0.581, 6.084, 4.908], [6.518, 9.482, 3.295], [2.001, 2.747, 0.482], [4.807, 6.697, 10.205], [5.324, 3.585, 7.145], [6.27, 0.692, 7.799], [4.321, 8.299, 2.568], [1.893, 0.216, 6.26], [4.939, 4.235, 1.463], [4.118, 4.595, 9.203], [10.256, 4.081, 1.642], [6.667, 1.892, 5.304], [6.1, 6.774, 3.61], [2.901, 9.8, 8.66], [9.284, 4.483, 8.556], [0.846, 4.146, 6.754], [2.461, 5.634, 1.188], [4.438, 1.578, 1.248], [7.686, 4.757, 0.61], [3.562, 6.729, 7.962], [1.586, 2.11, 8.208], [9.666, 6.583, 1.515], [9.02, 7.649, 4.173], [8.336, 4.832, 3.47], [2.976, 2.872, 2.925], [5.199, 9.508, 10.173], [7.619, 2.78, 7.864], [0.625, 6.52, 7.753], [3.7, 1.997, 5.685], [2.905, 0.186, 3.762], [5.839, 4.209, 4.528], [8.541, 1.633, 3.803]], "Si": [[10.161, 1.318, 3.614], [0.241, 10.2, 6.026], [3.976, 7.481, 6.557], [7.561, 6.919, 8.173], [5.104, 5.76, 4.441], [1.888, 9.335, 9.855], [5.645, 2.698, 1.346], [6.075, 9.417, 7.148], [0.524, 4.933, 8.089], [5.936, 8.112, 2.632], [10.039, 8.632, 3.221], [0.398, 2.731, 0.969], [5.765, 8.048, 10.01]]}}, "structure_relaxed_by_dft": {"cubic_cell_side_angstrom": 10.253, "positions_angstrom": {"Al": [[8.514, 7.809, 0.787], [7.875, 4.549, 7.259], [0.927, 7.24, 6.204], [8.492, 8.2, 5.824], [4.056, 0.474, 10.026], [9.01, 5.752, 4.86], [3.386, 4.554, 2.294], [5.722, 2.342, 8.455], [0.017, 8.073, 8.629], [10.157, 2.943, 5.985], [2.836, 9.118, 2.449], [4.946, 5.296, 7.65], [2.533, 1.994, 4.395], [3.046, 6.17, 9.654], [8.844, 5.072, 1.816], [2.795, 3.233, 9.158], [1.155, 6.838, 1.274], [2.885, 1.033, 7.579], [7.191, 0.396, 4.288], [2.157, 6.631, 4.084], [2.643, 1.564, 1.718], [8.104, 3.354, 9.674], [5.177, 2.898, 5.574], [0.069, 1.324, 8.574], [9.837, 0.293, 0.774], [7.704, 1.246, 6.822], [3.131, 9.544, 5.309], [5.85, 4.954, 10.204], [7.434, 3.286, 3.993]], "N": [[0.789, 2.324, 4.584], [1.402, 7.895, 2.848], [6.666, 5.426, 8.466], [10.222, 9.976, 4.307], [6.36, 2.834, 10.087], [6.743, 7.764, 1.136], [2.561, 7.763, 5.536], [6.327, 8.141, 8.281], [9.309, 9.172, 1.776], [10.123, 8.674, 6.706], [4.998, 6.236, 6.042], [0.557, 1.377, 2.026], [2.594, 10.111, 0.926], [9.605, 1.249, 6.815], [4.543, 9.139, 6.411], [8.186, 6.469, 6.508], [0.301, 9.909, 9.395], [7.4, 9.681, 5.973], [4.003, 1.843, 8.781], [3.543, 5.524, 3.791], [8.717, 7.463, 9.252], [9.496, 2.088, 10.092], [1.642, 7.638, 9.926]], "O": [[8.619, 3.925, 5.679], [1.714, 4.739, 9.137], [6.541, 2.473, 2.654], [0.578, 6.069, 4.892], [6.507, 9.472, 3.284], [2.005, 2.745, 0.486], [4.794, 6.693, 10.192], [5.307, 3.583, 7.136], [6.268, 0.691, 7.794], [4.312, 8.28, 2.556], [1.888, 0.214, 6.257], [4.94, 4.225, 1.466], [4.114, 4.588, 9.2], [10.243, 4.077, 1.65], [6.655, 1.891, 5.301], [6.097, 6.758, 3.604], [2.894, 9.796, 8.653], [9.275, 4.47, 8.533], [0.866, 4.149, 6.732], [2.464, 5.622, 1.192], [4.428, 1.569, 1.255], [7.678, 4.755, 0.604], [3.553, 6.713, 7.95], [1.585, 2.116, 8.195], [9.655, 6.577, 1.515], [9.003, 7.63, 4.161], [8.32, 4.823, 3.463], [2.979, 2.868, 2.929], [5.201, 9.513, 10.164], [7.595, 2.783, 7.855], [0.62, 6.516, 7.741], [3.696, 1.97, 5.699], [2.9, 0.193, 3.754], [5.831, 4.199, 4.521], [8.531, 1.641, 3.804]], "Si": [[10.149, 1.318, 3.606], [0.24, 10.186, 6.014], [3.972, 7.473, 6.55], [7.547, 6.906, 8.162], [5.095, 5.749, 4.438], [1.879, 9.319, 9.842], [5.642, 2.68, 1.347], [6.069, 9.407, 7.134], [0.53, 4.928, 8.073], [5.929, 8.096, 2.625], [10.024, 8.616, 3.209], [0.399, 2.729, 0.967], [5.753, 8.046, 10.001]]}}, "run_times": ["melt and quench on the learned potential PET-MAD-S 1.6 (with VASP's single points, to correct its pressure), 6 runs (100 atoms): 4,675 to 6,762 s each on 4 vCPUs (AMD EPYC).", "r²SCAN+rVV10 relaxation in VASP, 6 runs (100 atoms): 251 to 375 s each on 16 vCPUs (AMD EPYC).", "r²SCAN response to a field in VASP, 4 runs (100 atoms): 393 to 906 s each on 16 vCPUs (AMD EPYC, Intel Xeon).", "r²SCAN+rVV10 force constants in VASP, 4 runs (100 atoms): 500 to 599 s each on 16 vCPUs (AMD EPYC).", "r²SCAN+rVV10 elastic constants in VASP, 6 runs (100 atoms): 386 to 773 s each on 16 vCPUs (AMD EPYC, Intel Xeon).", "HSE06 levels in VASP, 4 runs (100 atoms): 74 to 135 s each on 16 vCPUs (AMD EPYC, Intel Xeon).", "r²SCAN optical spectrum in VASP, 4 runs (100 atoms): 216 to 499 s each on 16 vCPUs (AMD EPYC, Intel Xeon)."]}